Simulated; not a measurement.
{"formula": "ScAu4", "space_group": "I4/m", "property": "phonon-limited electrical resistivity", "method": {"name": "Harmonic phonons and their coupling to the electrons by linear response in r²SCAN, without spin–orbit coupling, and then the Boltzmann equation, whose result our own script scales to the converged plasma energy", "program": "dft", "known_error": "In our tests it gave 0.35 to 1.6 times the measured resistivities of 37 compounds, and typically 0.85 times."}, "notes": ["The mesh of phonons stands for a supercell 12 Å wide. The electrons' smearing of 0.4 eV, with which the phonons were calculated, can hide a weak charge-density wave. For the sums over the Fermi surface, the phonons and their coupling were interpolated onto a much denser mesh.", "The resistivity that is given without an axis is the inverse of the conductivity's mean over directions, the mean free path is a mean too, and the plasma energy a root mean square.", "Spin–orbit coupling is left out, which may matter with Au.", "In our tests on 20 superconductors, λ in r²SCAN was typically 1.5 times the value inferred from experiment."], "caution": "Some of these results are doubtful; see the notes after them.", "values": {"resistivity_300K_microohm_cm": 11, "resistivity_by_axis_300K_microohm_cm": {"a": 11, "c": 11}, "resistivity_rise_300K_percent_per_K": 0.35, "resistivity_77K_microohm_cm": 2.2, "resistivity_of_8nm_wire_along_best_of_three_axes_300K_microohm_cm": 27, "current_weighted_mean_free_path_300K_nm": 16, "drude_lifetime_300K_fs": 19, "electronic_thermal_conductivity_by_wiedemann_franz_300K_W_per_m_K": 66, "plasma_energy_eV": 4.7, "plasma_energy_by_axis_eV": {"a": 4.8, "c": 4.6}, "root_mean_square_fermi_speed_1e6_m_per_s": 0.72, "states_of_both_spins_at_fermi_level_per_eV_per_atom": 0.29, "electron_phonon_coupling_lambda": 0.21, "transport_electron_phonon_coupling": 0.22, "phonon_energy_below_which_half_of_the_transport_coupling_lies_meV": 9.2, "phonon_energy_below_which_half_of_the_resistivity_at_77K_lies_meV": 8.6}, "structure": {"cell": {"a": 6.611, "c": 4.051}, "sites": [["Sc", "2a", 0, 0, 0], ["Au", "8h", 0.203, 0.3976, 0]], "relaxed_in": "r²SCAN", "starting_structure": "a calculated one from the Materials Project"}, "ground_state": {"method": "r²SCAN", "program": "dft", "energy_above_hull_meV_per_atom": 0, "magnetic_order": "none"}, "notes_on_the_results": {"notes": ["In μΩ cm, the resistivity is 1207 times the transport coupling, λ_tr, over the square of the plasma energy in eV, times 0.97 for how fully 300 K excites the phonons, and times 0.99 for the rest: the current favours the states that scatter least, and the bands change within kT of the Fermi level. The rise with temperature and the value at 77 K are by Ziman's formula, which at 77 K lay 10 to 80% above the full Boltzmann equation in our tests.", "The wire is a square one along c, the best of three directions at right angles, whose walls scatter every electron diffusely. Wires in other directions may differ: in our two tests on cubic metals, they gave up to 7% more in NiAl, and about twice as much in ReO₃.", "The mean free path isn't scaled to the converged plasma energy, and its convergence with the mesh for the Fermi surface wasn't checked. With an eighth of the points on the mesh for the Fermi surface, the resistivity comes out within 1%, and the wire's differs by under 1%. The full mesh's density of states is within 3% of the converged one. The phonons' own mesh wasn't refined. The phonons were calculated directly at none of the wavevectors that would double the primitive cell, so an instability there could be missed."]}, "run_times": {"this_property": ["r²SCAN single point, 2 runs (5 atoms): 6 s (96 k-points) and 18 s (1,215 k-points) on 4 vCPUs (AMD EPYC).", "r²SCAN relaxation (5 atoms, 500 k-points, 4 steps): 16 s on 4 vCPUs (AMD EPYC).", "r²SCAN DFPT electron–phonon coupling with its ground state, Boltzmann resistivity and Eliashberg equations (5 atoms, 9×9×9 k-mesh, 3×3×3 q-mesh, 20×20×20 fine k- and q-mesh): 48 min on 60 vCPUs (Intel Xeon).", "Together these used 48 vCPU-hours."]}}